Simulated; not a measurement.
{"layers_of": "Cl", "formula": "Cl", "series": "Only the coverage changes.", "face": "θ-CuAl₂(101)", "about": "Part of a network of reactions for the thermal atomic layer deposition of CuAl2 on itself. The slab was cut from the crystal at rev-vdW-DF2's lattice (a = 6.044, c = 4.870 Å), and is 6.3 Å thick, with its lowest 42% of atoms held and Al and Cu outermost. In rev-vdW-DF2 its surface energy is 20% above that of the lowest face that was tried, (001), at chemical potentials midway between those of the film's equilibria with its two neighbouring solids. In rev-vdW-DF2's tests of this slab with Cl, CO and an adatom, a finer k-mesh than the energies' moved an energy of adsorption by up to 0.03 eV (2.5%), a wider cell (where the site was the same) by 0.01 eV (1.1%), and more held layers by 0.11 eV (10.4%), where the percentages are of those energies' mean size. By rev-vdW-DF2's static energies this ending would take up more Al even at the film's Al-poor limit, so a lone fragment here binds to a face that would probably be partly covered. The film is taken to be this form of the crystal, though it may grow in another, or be amorphous.", "method": "Plane-wave PAW DFT in our DFT code. rev-vdW-DF2 made the structures and vibrations, from starts that learned potentials proposed, and r²SCAN+rVV10, optB88-vdW and RPBE are single points on those structures. optB88-vdW is close kin to rev-vdW-DF2, so their agreement shows little. RPBE has no dispersion, so it binds large fragments too weakly, to the slab and to each other. A star marks what is adsorbed. Energies are electronic, with no zero-point energy unless they say so. PET-MAD ran with D3 dispersion. The slab is Al48Cu24, with its lowest 30 atoms held, in a cell of 1.41 nm² by 22.5 Å, with a dipole correction. Its k-mesh is 2×2 shifted for structures and 3×3 shifted for energies, which are extrapolated from a Gaussian smearing of 0.2 eV. Each energy had a search for lower electronic states. rev-vdW-DF2's also tested for a magnet, and the other methods have spin only where it found one. Each layer is the lowest that was found with every copy whole and touching the slab, and with no atom of the slab over about 1.8 Å from its site. It has to repeat with the cell, so an order that doesn't fit is missed. Copies may not come within bonding distance, of about 1.25 single bonds, except by metal, Si or B atoms, or as bare P. Nothing here tests a layer against breaking up, or against a compound of the film.", "known_errors": ["Against 9 binding energies of H, O and small molecules on Ru, Rh and Ir, derived from measurements, the mean absolute error was 0.33 eV (29% of the mean size) in rev-vdW-DF2, 0.49 (43%) in r²SCAN+rVV10, 0.33 (29%) in optB88-vdW and 0.29 (25%) in RPBE. In rev-vdW-DF2, all of them were too strong. RPBE's error is mostly that of NH₃ and two alkanes, which it binds too weakly or not at all. In rev-vdW-DF2, 7 differences between them of over 0.2 eV (0.61 on average) were 25% off, and 100% had the right sign. So rev-vdW-DF2 missed our pass mark (0.2 eV and 25%, with differences under 50% off and 85% right in sign). Trends between faces are barely tested. No measured case had a halogen, a precursor or a large ligand, or was on Mo or a compound.", "Against the 7 densest layers seen in vacuum on Ru and Rh, the mean absolute error was 0.10 of a layer (17% of the mean size) in rev-vdW-DF2, 0.14 (23%) in r²SCAN+rVV10, 0.10 (17%) in optB88-vdW and 0.08 (14%) in RPBE. Ours end where one more molecule binds by under 30 kT, partly at assumed temperatures, and Cl's and Br's were 56% and 31% too dense in rev-vdW-DF2, though slow sticking may limit the measured ones. Against 2 measured falls of binding with coverage on Ru, the mean absolute error was 0.18 eV (41% of the mean size) in rev-vdW-DF2, 0.15 (34%) in r²SCAN+rVV10, 0.18 (40%) in optB88-vdW and 0.07 (16%) in RPBE. So rev-vdW-DF2 met our pass mark (20% in the layers, and 0.2 eV and 50% in the falls). No measured case was of a large ligand, or on Mo or a compound.", "For 42 random fragments and faces, a search twice as long from another seed differed by 0.010 eV a copy on average over 216 counts (4% of their mean change with coverage), and 0.24 at worst, where no atom of the slab had moved by over 0.8 Å. Where one had, it was 0.037 eV a copy on average over 69 counts (11% of their mean change with coverage), and 0.23 at worst.", "In 54 random cases with no spin in the narrower cells, VASP's r²SCAN+rVV10 gave the changes in a copy's mean energy with coverage within 0.011 eV of this program's on average (2.4% of their mean size), and 0.05 eV at worst."], "search": "At each count the learned potential PET-MAD began 64 to 96 relaxations, of ordered and random arrangements and of changes to the lowest. Another learned potential also ranked the lowest, with short anneals. DFT relaxed up to 4 of each count, and a lower one may exist.", "reaction": "½ Cl2(g) → Cl*", "how_to_read": "A further copy's energy is the mean for those added since the row before. Structures have z from the clean slab's highest atom. Only the last listed copy vibrates, with everything else still, and it needn't be a typical one.", "clean_face_in_rev-vdW-DF2": {"sides_Å": [[12.09, 0.0], [-3.02, 11.64]], "repeats_of_its_smallest_cell": 6, "work_function_eV": 4.6, "highest_atoms_Å": "Cu -0.02 5.92 -2.20; Cu 6.03 5.92 -2.20; Cu 3.01 2.04 -2.20; Cu 9.05 2.04 -2.20; Cu 9.05 9.81 -2.20; Cu 3.01 9.81 -2.20; Al 10.03 4.37 -1.84; Al 3.99 4.37 -1.84; Al 0.96 0.49 -1.84; Al 7.01 0.49 -1.84; Al 7.01 8.26 -1.84; Al 0.96 8.26 -1.84; Al 2.02 5.88 -0.70; Al 8.06 5.88 -0.70; Al 5.04 2.00 -0.70; Al 11.09 1.99 -0.70; Al -1.00 9.76 -0.70; Al 5.04 9.76 -0.70; Cu 0.02 4.31 -0.32; Cu 6.06 4.31 -0.31; Cu 3.04 0.43 -0.31; Cu 9.08 0.42 -0.32; Cu 9.08 8.19 -0.32; Cu 3.04 8.19 -0.32; Al 4.68 6.40 0.00; Al -1.36 6.40 0.00; Al 7.71 2.52 0.00; Al 1.66 2.52 0.00; Al 1.66 10.29 0.00; Al 7.71 10.28 0.00"}, "layers": [{"copies": 1, "per_nm²": 0.7, "each_further_copy_eV": {"rev-vdW-DF2": -2.41, "r²SCAN+rVV10": -2.68, "optB88-vdW": -2.45, "RPBE": -2.13, "range": "0.55 eV, 23% of their mean size (0.27 eV without RPBE)", "signs": "agree"}, "in_rev-vdW-DF2": {"copies_by_their_bonds": {"Cl to 1 Al and 1 Cu": 1}, "bonds_to_the_slab_Å": {"Cl–Al": "2.22", "Cl–Cu": "2.52"}, "mean_bader_charge_e": -0.77, "work_function_eV": 4.71, "largest_move_of_a_slab_atom_Å": 0.18, "the_last_copy's_wavenumbers_cm-1": "56 107 269", "structure_Å": "Cl 5.43 5.56 1.74"}}, {"copies": 4, "per_nm²": 2.8, "each_further_copy_eV": {"rev-vdW-DF2": -2.37, "r²SCAN+rVV10": -2.66, "optB88-vdW": -2.41, "RPBE": -2.09, "range": "0.57 eV, 24% of their mean size (0.29 eV without RPBE)", "signs": "agree"}, "mean_of_all_copies_eV": {"rev-vdW-DF2": -2.38, "r²SCAN+rVV10": -2.67, "optB88-vdW": -2.42, "RPBE": -2.1}, "in_rev-vdW-DF2": {"copies_by_their_bonds": {"Cl to 1 Al and 1 Cu": 4}, "bonds_to_the_slab_Å": {"Cl–Al": "2.20 to 2.22", "Cl–Cu": "2.48 to 2.55"}, "to_the_nearest_other_copy_Å": "4.89", "mean_bader_charge_e": -0.75, "work_function_eV": 4.96, "largest_move_of_a_slab_atom_Å": 0.2, "the_last_copy's_wavenumbers_cm-1": "57 114 268", "structure_Å": "Cl 5.44 5.53 1.73; Cl 8.43 1.66 1.78; Cl 2.38 1.66 1.78; Cl -0.61 5.53 1.73"}}, {"copies": 6, "per_nm²": 4.3, "each_further_copy_eV": {"rev-vdW-DF2": -2.32, "r²SCAN+rVV10": -2.65, "optB88-vdW": -2.36, "RPBE": -2.04, "range": "0.61 eV, 26% of their mean size (0.33 eV without RPBE)", "signs": "agree"}, "mean_of_all_copies_eV": {"rev-vdW-DF2": -2.36, "r²SCAN+rVV10": -2.66, "optB88-vdW": -2.4, "RPBE": -2.08}, "in_rev-vdW-DF2": {"copies_by_their_bonds": {"Cl to 1 Al and 1 Cu": 6}, "bonds_to_the_slab_Å": {"Cl–Al": "2.21", "Cl–Cu": "2.50"}, "to_the_nearest_other_copy_Å": "4.91", "mean_bader_charge_e": -0.74, "work_function_eV": 5.04, "largest_move_of_a_slab_atom_Å": 0.11, "the_last_copy's_wavenumbers_cm-1": "55 107 274", "structure_Å": "Cl 8.40 9.36 1.76; Cl 5.37 5.46 1.76; Cl 2.35 9.35 1.76; Cl -0.68 5.48 1.76; Cl 8.39 1.58 1.76; Cl 2.35 1.59 1.75"}}, {"copies": 8, "per_nm²": 5.7, "each_further_copy_eV": {"rev-vdW-DF2": -2.12, "r²SCAN+rVV10": -2.18, "optB88-vdW": -2.19, "RPBE": -1.67, "range": "0.52 eV, 25% of their mean size (0.07 eV without RPBE)", "signs": "agree"}, "mean_of_all_copies_eV": {"rev-vdW-DF2": -2.3, "r²SCAN+rVV10": -2.54, "optB88-vdW": -2.34, "RPBE": -1.98}, "in_rev-vdW-DF2": {"copies_by_their_bonds": {"Cl to 1 Al and 1 Cu": 6, "Cl to 2 Al": 2}, "bonds_to_the_slab_Å": {"Cl–Al": "2.20 to 2.59", "Cl–Cu": "2.42 to 2.58"}, "to_the_nearest_other_copy_Å": "3.38 to 4.04", "mean_bader_charge_e": -0.76, "work_function_eV": 5.13, "largest_move_of_a_slab_atom_Å": 0.74, "the_last_copy_is_bonded": "Cl to 1 Al and 1 Cu", "the_last_copy's_wavenumbers_cm-1": "68 102 272", "structure_Å": "Cl 7.99 1.11 1.71; Cl 8.83 9.81 1.71; Cl 2.40 1.72 1.72; Cl 4.74 5.02 1.71; Cl 5.61 8.31 1.43; Cl 2.24 9.34 1.74; Cl 8.25 4.46 1.37; Cl -0.42 5.76 1.70"}}, {"copies": 10, "per_nm²": 7.1, "mean_of_all_copies_eV": {"rev-vdW-DF2": -2.23, "r²SCAN+rVV10": -2.46, "optB88-vdW": -2.28, "RPBE": -1.87}, "in_rev-vdW-DF2": {"copies_by_their_bonds": {"Cl to 1 Al and 1 Cu": 6, "Cl to 2 Al": 3, "Cl to 1 Al": 1}, "bonds_to_the_slab_Å": {"Cl–Al": "2.15 to 2.60", "Cl–Cu": "2.32 to 2.56"}, "to_the_nearest_other_copy_Å": "3.22 to 3.53", "mean_bader_charge_e": -0.76, "work_function_eV": 5.25, "largest_move_of_a_slab_atom_Å": 0.99, "the_last_copy_is_bonded": "Cl to 2 Al", "the_last_copy's_wavenumbers_cm-1": "105 145 219", "structure_Å": "Cl 5.27 8.31 1.36; Cl 5.01 5.05 1.72; Cl 8.34 9.18 1.73; Cl 2.36 9.78 1.64; Cl -0.28 5.85 1.68; Cl 2.53 2.64 1.98; Cl 8.58 4.41 1.48; Cl -0.80 10.82 1.30; Cl 7.76 1.13 1.70; Cl 11.29 0.91 1.43"}}, {"copies": 12, "per_nm²": 8.5, "mean_of_all_copies_eV": {"rev-vdW-DF2": -2.16, "r²SCAN+rVV10": -2.37, "optB88-vdW": -2.21, "RPBE": -1.76}, "in_rev-vdW-DF2": {"copies_by_their_bonds": {"Cl to 1 Al and 1 Cu": 5, "Cl to 1 Al": 3, "Cl to 2 Al": 3, "Cl to 2 Al and 1 Cu": 1}, "bonds_to_the_slab_Å": {"Cl–Al": "2.13 to 2.54", "Cl–Cu": "2.29 to 2.61"}, "to_the_nearest_other_copy_Å": "3.23 to 3.48", "mean_bader_charge_e": -0.75, "work_function_eV": 5.47, "largest_move_of_a_slab_atom_Å": 1.05, "the_last_copy_is_bonded": "Cl to 1 Al and 1 Cu", "the_last_copy's_wavenumbers_cm-1": "129 169 218", "structure_Å": "Cl 5.32 3.05 1.30; Cl 8.88 3.42 2.03; Cl 10.78 0.83 1.38; Cl 8.42 6.76 1.27; Cl 6.50 9.50 1.44; Cl 2.06 9.23 1.59; Cl 5.01 6.43 2.09; Cl 2.22 1.33 1.68; Cl 9.94 9.93 1.65; Cl -0.34 6.73 1.96; Cl 2.04 4.59 1.27; Cl 7.12 0.18 1.41"}}, {"copies": 14, "per_nm²": 9.9, "mean_of_all_copies_eV": {"rev-vdW-DF2": -2.09, "r²SCAN+rVV10": -2.31, "optB88-vdW": -2.15, "RPBE": -1.66}, "in_rev-vdW-DF2": {"copies_by_their_bonds": {"Cl to 1 Al and 1 Cu": 6, "Cl to 2 Al and 1 Cu": 4, "Cl to 1 Al": 2, "Cl to 2 Al": 2}, "bonds_to_the_slab_Å": {"Cl–Al": "2.14 to 2.50", "Cl–Cu": "2.40 to 2.66"}, "to_the_nearest_other_copy_Å": "3.25 to 3.34", "mean_bader_charge_e": -0.76, "work_function_eV": 5.25, "largest_move_of_a_slab_atom_Å": 1.3, "the_last_copy_is_bonded": "Cl to 1 Al and 1 Cu", "the_last_copy's_wavenumbers_cm-1": "121 147 292", "structure_Å": "Cl -0.98 6.38 1.99; Cl 5.06 6.38 1.99; Cl 1.86 1.49 1.45; Cl 7.90 1.49 1.45; Cl 10.85 3.08 1.25; Cl 2.15 8.15 1.97; Cl 4.80 3.08 1.25; Cl 1.87 4.81 1.43; Cl 10.94 -0.17 1.27; Cl 8.19 8.15 1.97; Cl 5.07 9.77 1.93; Cl 7.92 4.81 1.43; Cl -0.97 9.77 1.93; Cl 4.90 -0.17 1.27"}}, {"copies": 15, "per_nm²": 10.7, "mean_of_all_copies_eV": {"rev-vdW-DF2": -1.96, "r²SCAN+rVV10": -2.18, "optB88-vdW": -2.01, "RPBE": -1.51}, "in_rev-vdW-DF2": {"copies_by_their_bonds": {"Cl to 1 Al and 1 Cu": 6, "Cl to 1 Al": 4, "Cl to 2 Al": 3, "Cl to 2 Al and 1 Cu": 2}, "bonds_to_the_slab_Å": {"Cl–Al": "2.14 to 2.82", "Cl–Cu": "2.24 to 2.50"}, "to_the_nearest_other_copy_Å": "2.96 to 3.25", "mean_bader_charge_e": -0.74, "work_function_eV": 5.54, "largest_move_of_a_slab_atom_Å": 1.47, "the_last_copy_is_bonded": "Cl to 2 Al", "the_last_copy's_wavenumbers_cm-1": "156 173 252", "structure_Å": "Cl 2.00 9.82 2.10; Cl 8.73 1.19 1.98; Cl 5.90 1.00 0.77; Cl 5.65 7.04 2.24; Cl 2.75 6.74 1.16; Cl 6.88 9.90 1.55; Cl 2.85 1.03 1.90; Cl -0.23 7.08 2.11; Cl -0.29 1.09 1.09; Cl 8.67 6.94 1.29; Cl 7.32 4.08 1.35; Cl 4.39 3.98 1.75; Cl 10.41 4.13 1.68; Cl 1.27 3.92 1.39; Cl -1.85 9.92 1.65"}}, {"copies": 16, "per_nm²": 11.4, "mean_of_all_copies_eV": {"rev-vdW-DF2": -1.92, "r²SCAN+rVV10": -2.13, "optB88-vdW": -1.97, "RPBE": -1.45}, "in_rev-vdW-DF2": {"copies_by_their_bonds": {"Cl to 2 Al": 6, "Cl to 1 Al and 1 Cu": 6, "Cl to 1 Al": 2, "Cl to 2 Al and 1 Cu": 2}, "bonds_to_the_slab_Å": {"Cl–Al": "2.16 to 2.61", "Cl–Cu": "2.25 to 2.47"}, "to_the_nearest_other_copy_Å": "2.99 to 3.14", "mean_bader_charge_e": -0.76, "work_function_eV": 5.39, "largest_move_of_a_slab_atom_Å": 1.49, "the_last_copy_is_bonded": "Cl to 2 Al", "the_last_copy's_wavenumbers_cm-1": "150 221 259", "structure_Å": "Cl 7.06 9.84 1.57; Cl 1.01 9.83 1.57; Cl 5.70 6.99 2.16; Cl -0.34 6.99 2.17; Cl 7.33 4.07 1.30; Cl 1.29 4.06 1.30; Cl 8.70 6.91 1.24; Cl 2.65 6.91 1.24; Cl 5.78 1.16 1.05; Cl -0.27 1.16 1.06; Cl 8.77 1.19 1.88; Cl 2.73 1.19 1.88; Cl 10.42 4.09 1.73; Cl 4.38 4.09 1.73; Cl 10.11 9.99 1.73; Cl 4.06 9.99 1.73"}}], "denser_layers": "With 17 copies DFT's relaxations left no such layer: one of the slab's atoms left its site (2 starts). So the last row is where the search ended, and a real layer may saturate before or after it.", "unevenness": "In rev-vdW-DF2 these counts lie above patches of a thinner and a denser layer: 15 (0.58 eV a cell). Either the copies gather into islands, or the denser layer rebuilds the face, or the cell or the search missed a lower arrangement.", "lower_structures": ["In rev-vdW-DF2, with 15 in the cell, a start in which one of the slab's atoms left its site ended 1.72 eV a cell lower, so that layer is at best metastable.", "In rev-vdW-DF2, with 16 in the cell, a start in which one of the slab's atoms left its site ended 0.22 eV a cell lower, so that layer is at best metastable."], "whether_the_methods_agree_on_further_copies": {"margin_eV": 0.05, "on_each_member's_sign": {"agree": 4, "disagree": 0}, "on_each_pair's_order": {"agree": 3, "disagree": 0, "too_close_to_tell": 3}}, "doubts": ["Some of these results are doubtful; see the notes after them."], "notes_on_the_results": {"doubts": ["With 10, 12, 14, 15, 16 in the cell, atoms of the slab move by up to 1.5 Å, which the listed structures don't show. So those energies include a lifting of atoms or a rebuilding of the face, which wasn't searched for itself. They can lie several eV a cell above the lowest, so no further copy's energy is listed between such a row and the next."]}, "run_times": ["a search for a fragment's layers with the learned potential PET-MAD (90 atoms): 2,198 s on 16 vCPUs (AMD EPYC).", "anneals by molecular dynamics, and relaxations with a learned potential, and not DFT, 10 runs (73 to 89 atoms): 88 to 161 s each on one shared H100.", "relaxations with a learned potential, and not DFT, 10 runs (73 to 89 atoms): 2 to 4 s each on one shared H100.", "rev-vdW-DF2 relaxation of a slab in our DFT code, 38 runs (72 to 89 atoms): 40 to 442 s each on 16 vCPUs (AMD EPYC, Intel Xeon).", "rev-vdW-DF2 single point on a slab in our DFT code, with a search for lower electronic states, 11 runs (72 to 88 atoms): 18 to 374 s each on 16 vCPUs (AMD EPYC, Intel Xeon).", "r²SCAN+rVV10 single point on a slab in our DFT code, with a search for lower electronic states, 10 runs (72 to 88 atoms): 125 to 243 s each on 16 vCPUs (AMD EPYC, Intel Xeon).", "optB88-vdW single point on a slab in our DFT code, with a search for lower electronic states, 10 runs (72 to 88 atoms): 28 to 239 s each on 16 vCPUs (AMD EPYC, Intel Xeon).", "RPBE single point on a slab in our DFT code, with a search for lower electronic states, 10 runs (72 to 88 atoms): 21 to 112 s each on 16 vCPUs (AMD EPYC, Intel Xeon).", "rev-vdW-DF2 force constants of an adsorbate by finite differences in our DFT code, 9 runs (73 to 88 atoms): 55 to 174 s each on 16 vCPUs (AMD EPYC, Intel Xeon)."]}